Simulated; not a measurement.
{"formula": "Sc8Fe2Pt", "space_group": "C2/m", "property": "Bader charges", "method": {"name": "r²SCAN, with Bader's analysis of the density", "program": "our DFT code", "known_error": "In our tests on over 100 crystals, our DFT code's and VASP's mean charges of an element differed by 0.01 e in the median, and by about 0.3 e at most, in perchlorates, where our DFT code's match a calculation with all the electrons."}, "notes": ["Sites are numbered by element in the order of the structure's list, and are given only where an element's atoms differ by 0.05 e or more.", "A Bader charge is not an oxidation state: in a salt it's usually smaller, and in an alloy it also counts how the atoms share the space.", "Our own script averages the atoms' charges, and gives any maximum of the density on a bond between two like atoms of a non-metal or metalloid to those atoms.", "Electrons between the atoms, as in an electride, count as an atom's unless the density has a maximum there.", "The values leave out spin–orbit coupling.", "The remaining notes are on the crystal's structure and ground state.", "r²SCAN puts the magnetic metals Cr, Fe and Co too low in energy beside many of their compounds, so one that has been made can seem unstable, most of all where that element is among its competing phases.", "r²SCAN can give a metal moments that are too large, or that the real one lacks, and can choose the wrong order."], "values": {"mean_charges_e": {"Sc": 1.17, "Fe": -3.02, "Pt": -3.29}, "charges_of_unlike_sites_e": {"Sc1": 1.23, "Sc2": 1.22, "Sc3": 1.11}, "mean_basin_volumes_Å3": {"Sc": 14.6, "Fe": 34.5, "Pt": 41.3}}, "structure": {"cell": {"a": 7.98, "b": 11.799, "c": 5.044, "beta": 106.81}, "sites": [["Sc", "4g", 0, 0.2236, 0], ["Sc", "4i", 0.3675, 0, 0.1856], ["Sc", "8j", 0.1995, 0.1309, 0.595], ["Fe", "4h", 0, 0.3143, 0.5], ["Pt", "2a", 0, 0, 0]], "relaxed_in": "r²SCAN", "starting_structure": "a calculated one from the Alexandria database"}, "ground_state": {"method": "r²SCAN", "program": "our DFT code", "energy_above_hull_meV_per_atom": 167, "magnetic_order": "antiferromagnetic"}, "run_times": {"this_property": ["Our DFT code, r²SCAN single point with Bader charges (22 atoms, 245 k-points, spin-polarised): 6.1 min on 16 vCPUs (Intel Xeon)."]}}